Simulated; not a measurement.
{"formula": "As2Se3", "space_group": "Pnma", "property": "point defect", "of": {"defect": "Se on As's site", "site": ["As", "4c", 0.3696, 0.25, 0.9599]}, "method": {"name": "DD-RSH-CAM supercell at one k-point, with the atoms held where r²SCAN+rVV10 left them after a search in PBEsol, and corrected for its size", "program": "VASP 6.6.1, with our DFT code for the band gap and the permittivities, and pydefect 0.10.1 for the correction", "known_error": "This sort of defect wasn't checked systematically, but donors' levels deeper than 0.1 eV were 0.4 eV from measured ones on average, and anion vacancies' 0.2 eV."}, "notes": ["Those differ slightly, which adds to the error of any difference between the runs, and can by itself fail a check.", "Only the nearest neighbours are listed, so longer bonds may be left out."], "caution": "Some of these results are doubtful; see the notes after them.", "values": {"host_band_gap_eV": 1.21, "stable_charges": [1, -1], "transition_levels": [{"charges": "+1/-1", "above_valence_band_eV": 0.75, "below_conduction_band_eV": 0.46}]}, "structure": {"cell": {"a": 11.735, "b": 3.711, "c": 11.447}, "sites": [["As", "4c", 0.0521, 0.25, 0.1738], ["As", "4c", 0.3696, 0.25, 0.9599], ["Se", "4c", 0.0564, 0.25, 0.6239], ["Se", "4c", 0.2081, 0.25, 0.313], ["Se", "4c", 0.3675, 0.25, 0.5557]], "relaxed_in": "r²SCAN+rVV10", "starting_structure": "a calculated one from the Open Quantum Materials Database"}, "ground_state": {"method": "r²SCAN+rVV10", "program": "our DFT code", "energy_above_hull_meV_per_atom": 34, "magnetic_order": "none"}, "notes_on_the_results": {"notes": ["The perfect crystal gains by a distortion that a defect or a carrier set off in another calculation, so it is probably unstable at 0 K, and these numbers are for the undistorted form.", "Charges from +1 to −1 were calculated, in a supercell of 60 atoms whose images lie 11.1 Å apart. There, at one mean-value k-point, away from Γ, VASP relaxed ten defect structures with PBEsol, and then, with r²SCAN+rVV10, the best at each charge that the defect held. A relaxation stops, often at its first step in the second functional, once it is predicted to gain under 4 meV more in the first or 8 meV in the second, and that gain is counted. One that runs out of steps may have up to 50 meV left. The size correction (after Kumagai and Oba) uses a static permittivity of 10 to over 200 by axis. Of two sites it is on the one that is lowest at a charge of +1, by 0.10 eV in PBEsol. Its other charges were started only there, and on another site its levels may differ.", "VASP then ran DD-RSH-CAM on three of the defect's structures and on the perfect cell, with the atoms held. Those are the states that were stable in r²SCAN or might become so, and the hybrid hasn't tested any other charge. The valence-band top is the perfect cell's highest level, moved by r²SCAN's step from its k-point to the true top, and the gap of 1.2 eV is DD-RSH-CAM's by our DFT code. DD-RSH-CAM's share of exact exchange falls from 100% at short range to 7% at long range, which is the inverse of the crystal's electronic permittivity, and is half way between at 0.4 Å.", "As the Fermi level rises through the gap, the defect's charge goes from +1 to −1. (+1/−1) lies 0.75 eV above the valence-band top and 0.46 eV below the conduction-band bottom. It takes more than one electron at once (negative U), and there the charge 0 lies 0.23 eV higher.", "Counting from the valence-band top, the study from r²SCAN+rVV10's energies, in HSE06's gap of 1.3 eV, has (+1/−1) at 0.71 eV. That puts (+1/−1) 0.57 eV below HSE06's conduction-band bottom.", "At a charge of +1, it has 5 Se at 2.37 to 2.81 Å, where As had 5 Se at 2.39 to 2.78 Å. At a charge of −1, it has 4 Se at 2.58 to 2.70 Å, where As had 5 Se at 2.39 to 2.78 Å (of which 1 Se is now 3.22 Å away), and lies 0.3 Å off the site.", "The remaining notes are on the crystal's structure and ground state.", "The crystal lies 34 meV per atom above another structure of this formula, a measured one (COD 9011471) in space group P2_1/c, whose strongest bonds, judged by their lengths, form layers.", "At its size, the gap in r²SCAN+rVV10 is typically 20 to 40% too narrow, by our tests, and can be under half the real one."]}, "run_times": {"this_property": ["Our DFT code, r²SCAN DFPT permittivity and Born charges with their ground state (20 atoms, 48 k-points, 400-point k-mesh for the field's response in a reduced basis): 22 min on 16 vCPUs (AMD EPYC).", "Our DFT code, RPA@r²SCAN dielectric matrix at one q-point with its ground state (20 atoms, 3 k-points, 2,080 empty bands, 150 eV screening cutoff): 2.2 min on 16 vCPUs (AMD EPYC).", "Our DFT code, DD-RSH-CAM single point (20 atoms, 32 k-points): 2.8 min on 32 vCPUs (AMD EPYC).", "Our DFT code, DD-RSH-CAM's screened stand-in single point with band energies (20 atoms, 32 k-points, bands at 4 k-points): 4.2 min on 32 vCPUs (AMD EPYC).", "Our DFT code, r²SCAN single point, 2 runs (20 atoms): 15 s (16 k-points) and 38 s (90 k-points) on 4 vCPUs (AMD EPYC).", "Our DFT code, r²SCAN single point with band energies, 3 runs (20 atoms, 48 k-points): from 15 s (bands at 15 k-points) to 61 s (bands at 89 k-points) on 16 vCPUs, summing to 93 s.", "Our DFT code, r²SCAN single point with band energies (20 atoms, 48 k-points, bands at 4 k-points): 29 s on 4 vCPUs (AMD EPYC).", "Our DFT code, HSE06 single point with band energies (20 atoms, 32 k-points, bands at 4 k-points): 4.0 min on 32 vCPUs (AMD EPYC).", "Our DFT code, r²SCAN DFPT Γ-point phonons, permittivity and Born charges with their ground state (20 atoms, 48 k-points, 400-point k-mesh for the field's response in a reduced basis): 48 min on 16 vCPUs (AMD EPYC).", "Our DFT code, r²SCAN DFPT permittivity and Born charges with their ground state (20 atoms, 180 k-points, further k-points of its own for the field's response): 6.8 min on 16 vCPUs (AMD EPYC).", "Our DFT code, r²SCAN DFPT Γ-point phonons with their ground state (20 atoms, 180 k-points): 4.2 min on 16 vCPUs (AMD EPYC).", "pydefect, finite-size charge corrections, 11 runs: 2 to 3 s each on 4 vCPUs (Intel Xeon), summing to 26 s.", "Its runs, timed or not, include those on the perfect crystal, and the semilocal search for the defect's structures."]}}